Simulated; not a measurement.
{"formula": "SrV2(P2O7)2", "space_group": "P-1", "property": "electric field gradients and quadrupole couplings", "method": {"name": "r²SCAN+U (U = 1 eV on V)", "program": "dft", "known_error": "In our tests on 74 crystals, none a known magnet or with a U, 83 quadrupole couplings lay typically 10% from the measured ones, but small ones can be far off, and in four salts with nearly degenerate d orbitals Fe's Mössbauer splittings were mostly 1.6 to 3 times too large."}, "notes": ["The gradients are for atoms at rest. Vzz is the tensor's principal value of largest size. A coupling is the size of eQVzz/h, for the isotope's tabulated quadrupole moment Q (Stone, IAEA, INDC(NDS)-0833, 2021). A site's number counts its element's sites in the structure's order.", "The gradients are those of the magnetic state, whose order, uneven filling of the orbitals or slight distortion can give a site a gradient or an asymmetry that the structure's symmetry forbids. Where it makes a site's atoms differ, the largest is given. An NQR line leaves out the hyperfine field of that order, which would split it.", "The remaining notes are on the crystal's structure and ground state.", "In our tests on oxides, the gap in r²SCAN with a U missed measured ones by 0.5 eV on average, and was about as often too wide as too narrow.", "r²SCAN+U can choose the wrong magnetic order, or give one to a crystal that really has none."], "caution": "The crystal's structure or ground state is in some doubt; see the notes after the results.", "values": {"sites": {"Sr": {"Vzz_1e21_V_per_m2": 10.3, "asymmetry": 0.59, "isotope": "87Sr", "quadrupole_coupling_size_MHz": 75.7, "highest_NQR_line_MHz": 12.3}, "V1": {"Vzz_1e21_V_per_m2": -6.65, "asymmetry": 0.48, "Vzz_axis": "at 89° to its shortest bond (to O)", "isotope": "51V", "quadrupole_coupling_size_MHz": 8.36, "highest_NQR_line_MHz": 1.75}, "V2": {"Vzz_1e21_V_per_m2": -5.63, "asymmetry": 0.73, "Vzz_axis": "at 78° to its shortest bond (to O)", "isotope": "51V", "quadrupole_coupling_size_MHz": 7.08, "highest_NQR_line_MHz": 1.43}, "P1": {"Vzz_1e21_V_per_m2": 4.32, "asymmetry": 0.64}, "P2": {"Vzz_1e21_V_per_m2": 5.47, "asymmetry": 0.3}, "O1": {"Vzz_1e21_V_per_m2": 9.82, "asymmetry": 0.28, "isotope": "17O", "quadrupole_coupling_size_MHz": 6.08, "highest_NQR_line_MHz": 1.8}, "O2": {"Vzz_1e21_V_per_m2": 8.72, "asymmetry": 0.38, "isotope": "17O", "quadrupole_coupling_size_MHz": 5.4, "highest_NQR_line_MHz": 1.58}, "O3": {"Vzz_1e21_V_per_m2": 8.91, "asymmetry": 0.36, "isotope": "17O", "quadrupole_coupling_size_MHz": 5.52, "highest_NQR_line_MHz": 1.62}, "O4": {"Vzz_1e21_V_per_m2": 13.6, "asymmetry": 0.45, "isotope": "17O", "quadrupole_coupling_size_MHz": 8.44, "highest_NQR_line_MHz": 2.44}, "O5": {"Vzz_1e21_V_per_m2": 9.19, "asymmetry": 0.09, "isotope": "17O", "quadrupole_coupling_size_MHz": 5.69, "highest_NQR_line_MHz": 1.7}, "O6": {"Vzz_1e21_V_per_m2": 9.74, "asymmetry": 0.18, "isotope": "17O", "quadrupole_coupling_size_MHz": 6.03, "highest_NQR_line_MHz": 1.8}, "O7": {"Vzz_1e21_V_per_m2": 8.78, "asymmetry": 0.56, "isotope": "17O", "quadrupole_coupling_size_MHz": 5.43, "highest_NQR_line_MHz": 1.55}}}, "structure": {"cell": {"a": 4.815, "b": 7.142, "c": 7.881, "alpha": 89.69, "beta": 87.43, "gamma": 73.28}, "sites": [["Sr", "1a", 0, 0, 0], ["V", "1b", 0, 0, 0.5], ["V", "1e", 0.5, 0.5, 0], ["P", "2i", 0.0285, 0.3839, 0.2471], ["P", "2i", 0.3819, 0.2266, 0.7038], ["O", "2i", 0.085, 0.2011, 0.3506], ["O", "2i", 0.12, 0.6481, 0.9153], ["O", "2i", 0.1771, 0.0979, 0.7096], ["O", "2i", 0.1975, 0.4433, 0.6506], ["O", "2i", 0.3012, 0.4424, 0.2073], ["O", "2i", 0.3827, 0.8276, 0.4335], ["O", "2i", 0.4885, 0.2371, 0.884]], "relaxed_in": "r²SCAN+U (U = 1 eV on V)", "starting_structure": "a calculated one from the Materials Project"}, "ground_state": {"method": "r²SCAN+U", "program": "dft", "energy_above_hull_meV_per_atom": 0, "magnetic_order": "ferromagnetic", "kind_of_order_is_decided_in_this_method": false}, "notes_on_the_results": {"notes": ["By Löwdin's projections, V1's d orbitals hold 3.13 electrons, and dxy + dx²−y² − (dxz + dyz)/2 − dz² is −0.63, with z along the axis of Vzz; V2's d orbitals hold 3.18 electrons, and dxy + dx²−y² − (dxz + dyz)/2 − dz² is −0.62, with z along the axis of Vzz. These counts move charge from anions to cations, so they compare only between sites with like neighbours, and to about 0.03 electron. A positive imbalance makes Vzz more positive, but uneven p orbitals, which aren't counted, often outweigh it.", "The remaining notes are on the crystal's structure and ground state.", "The magnetic order is undecided, since the lowest states are too close to rank with confidence.", "The gap depends on the order: in r²SCAN+U and on the same k-points, another state, with opposed spins and no net moment, has a gap that is 0.07 eV wider.", "The electrons with a U may settle in several states, and this is the lowest that a search found in this cell."]}, "run_times": {"this_property": ["r²SCAN+U single point with electric field gradients (21 atoms, 192 k-points, spin-polarised): 41 s on 16 vCPUs (AMD EPYC).", "r²SCAN+U single point (21 atoms, 192 k-points, spin-polarised): 2.4 min on 16 vCPUs (Intel Xeon).", "Together these used 49 vCPU-minutes."]}}